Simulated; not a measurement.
{"formula": "RbEuBr3", "space_group": "I4/mcm", "property": "magnetic ordering temperature, exchange couplings and magnons", "method": {"name": "r²SCAN+U (U = 5.4 eV on Eu) linear response, with a classical Monte Carlo", "program": "The DFT code and UppASD 6.0.2", "known_error": "It gave 0.5 to 2.9 times the measured one, and came within a quarter for none."}, "notes": ["These values belong to the calculated collinear order, which may well not be the real one, and another order would have others.", "The spins are turned slightly, with all the electrons free to relax, and the energy is mapped on E = −Σ J e·e over pairs of unit vectors, so a positive J favours parallel spins.", "The model leaves out anisotropy, which can hold a collinear order against a small gain.", "The Curie–Weiss temperature is much rougher than an ordering temperature, and can have the wrong sign where couplings compete.", "A coupling's neighbours are the number of such pairs that an atom of its first site has, on average.", "With the same couplings, quantum spins S would have mean-field and Curie–Weiss temperatures (S + 1)/S times as large as these classical ones.", "The model leaves out the spins' dipolar energy, which matters where they order at a few kelvin.", "With a U the couplings and magnons may still be too strong. Classical spins order too low, which can hide that in the temperature.", "The remaining notes are on the crystal's structure and ground state.", "r²SCAN can make the volume of a compound of divalent Eu 5% too small.", "r²SCAN puts europium's filled 4f states too high, so the real gap may be much wider than r²SCAN's.", "r²SCAN+rVV10 can choose the wrong magnetic order, or give one to a crystal that really has none."], "caution": "Some of these results are doubtful; see the notes after them.", "structure": {"cell": {"a": 7.978, "c": 11.872}, "sites": [["Rb", "4b", 0, 0.5, 0.25], ["Eu", "4c", 0, 0, 0], ["Br", "4a", 0, 0, 0.25], ["Br", "8h", 0.1701, 0.6701, 0]], "relaxed_in": "r²SCAN+rVV10", "starting_structure": "a calculated one, made by putting other elements into a structure from the Materials Project or the Crystallography Open Database and relaxing it with the learned potential PET-OMat"}, "values": {"curie_temperature_K": null, "mean_field_temperature_K": null, "curie_weiss_temperature_K": -5.2, "model_keeps_the_order": false, "magnon_bandwidth_meV": null, "mean_spins_with_what_they_induce_μB": {"Eu": 7.0}, "chief_couplings": [{"pair": "Eu–Eu", "distance_Å": 5.64, "neighbours": 4, "J_meV": -0.13}, {"pair": "Eu–Eu", "distance_Å": 5.94, "neighbours": 2, "J_meV": -0.41}]}, "ground_state": {"method": "r²SCAN+rVV10", "program": "dft", "energy_above_hull_meV_per_atom": 51, "magnetic_order": "ferromagnetic", "kind_of_order_is_decided_in_this_method": false}, "notes_on_the_results": {"notes": ["Europium's couplings are weak, so they can be sensitive to the PAW data, to the U, and to the orbitals on which that acts, which here are orthogonalised pseudo-atomic ones.", "In this calculation it is an insulator.", "All of one atom's couplings add up to: Eu −1.34 meV. The model fades them out between 7 and 14 Å, and each sum is of the faded ones, though the chief couplings are given whole.", "Cooled in UppASD, the model ends in another collinear order, 1.3 meV per spin below this order. In that state the Eu–Eu pairs at 5.64 Å that are parallel in this order have a mean cosine of −1.00, and the Eu–Eu pairs at 5.94 Å that are parallel in this order have a mean cosine of −1.00.", "In a classical Monte Carlo (UppASD) the cooled state orders at 3.5 K, against 5.2 K in mean field. Since that state isn't the collinear order that was calculated, neither of its temperatures is given as a value. Couplings from small turns may not hold so far from the calculated order, so they suggest only that turning some spins would lower it.", "The response is on a k-mesh of 75 points, with a smearing of 0.05 eV.", "The remaining notes are on the crystal's structure and ground state.", "Another structure of this formula, one built by analogy with a form of RbCaBr₃, in space group Pnma, lies 20 meV per atom below the crystal.", "The magnetic order is undecided, since the lowest states are too close to rank with confidence.", "The gap depends on the order: in r²SCAN+rVV10 and on the same k-points, another state, with opposed spins and no net moment, has a gap that is 0.06 eV wider."]}, "run_times": {"this_property": ["r²SCAN+U single point (10 atoms, 75 k-points, spin-polarised, light settings): 20 s on 4 vCPUs (Intel Xeon).", "r²SCAN+U single point with exchange couplings (10 atoms, 75 k-points, spin-polarised): 7.7 min on 4 vCPUs (Intel Xeon).", "UppASD, classical Heisenberg Monte Carlo temperature scan with the model's ground state (2 spins and 72 couplings per cell, supercells of some thousands of spins): 1.8 min on 2 vCPUs (AMD EPYC).", "Together these used 36 vCPU-minutes."]}}